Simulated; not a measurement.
{"formula": "MgHg2", "space_group": "I4/mmm", "property": "surface energy and work function", "of": {"face": "(1 0 1)", "termination": "Hg, with Mg at 1.18 Å beneath it as cut"}, "method": {"name": "r²SCAN on a slab", "program": "dft", "known_error": "In our r²SCAN tests, work functions were 0.2 eV too low on average and up to 0.7 (37 faces of 16 crystals), and five elements' mean surface energies within 21% of measurement; compounds' are untested."}, "notes": ["The surface stress is rough: in our test on one face of a metal, it went from 0.8 to 1.9 N/m with the mesh and the thickness.", "The slab is bare and stoichiometric. A learned potential (PET-OMat) chose its cut and starting positions, from which r²SCAN relaxed it. A reconstruction may have been missed, and no other thickness was tried.", "The values leave out spin–orbit coupling."], "structure": {"cell": {"a": 3.866, "c": 8.725}, "sites": [["Mg", "2a", 0, 0, 0], ["Hg", "4e", 0, 0, 0.3329]], "relaxed_in": "r²SCAN", "starting_structure": "a measured one from the Crystallography Open Database", "slab": {"atoms": 12, "thickness_A": 14.1, "surface_cell": {"a": 3.87, "b": 5.15, "gamma": 112.1}}}, "values": {"surface_energy_J_per_m2": 0.6, "work_function_eV": 4.18, "tensile_surface_stress_averaged_over_directions_N_per_m": 1.0, "outer_atoms_move_out_from_slab_middle_A": {"Hg": 0.06}}, "ground_state": {"method": "r²SCAN", "program": "dft", "energy_above_hull_meV_per_atom": 19, "magnetic_order": "none"}, "notes_on_the_results": {"notes": ["The cut breaks 21.7 Mg–Hg (3.10 Å) and 16.3 Hg–Hg (2.92 to 3.09 Å) bonds per nm², for the two new faces together."]}, "run_times": {"this_property": ["The learned potential PET-OMat, first guess at the structure, which DFT may not use (3 atoms): 8 s on 4 vCPUs (AMD EPYC).", "The learned potential PET-OMat, screening and relaxations of candidate slabs, 3 runs (at most 112 atoms): from 35 s (1 face) to 3.5 min (13 faces) on 16 vCPUs (AMD EPYC), summing to 4.8 min.", "r²SCAN relaxation in a fixed cell, 3 runs (cell with vacuum): from 14 s (18 atoms, 49 k-points, 4 steps) to 18 s (12 atoms, 100 k-points, 5 steps) on 16 vCPUs (AMD EPYC), summing to 47 s.", "r²SCAN single point, 2 runs (cell with vacuum): 13 s (18 atoms, 121 k-points) and 20 s (12 atoms, 196 k-points) on 16 vCPUs (AMD EPYC).", "r²SCAN single point, 4 runs: from 24 s (3 atoms, 2,940 k-points) to 29 s (3 atoms, 3,724 k-points) on 4 vCPUs (AMD EPYC), summing to 1.7 min.", "Together these used 1.7 vCPU-hours.", "These runs were for 3 cuts of its faces together."]}}